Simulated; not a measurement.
{"formula": "CsRb2Pa3S8", "space_group": "Cm", "property": "electric field gradients and quadrupole couplings", "method": {"name": "r²SCAN+rVV10", "program": "dft", "known_error": "In our tests on 74 crystals, none a known magnet or with a U, 83 quadrupole couplings lay typically 10% from the measured ones, but small ones can be far off, and in four salts with nearly degenerate d orbitals Fe's Mössbauer splittings were mostly 1.6 to 3 times too large."}, "notes": ["The gradients are for atoms at rest. Vzz is the tensor's principal value of largest size. A coupling is the size of eQVzz/h, for the isotope's tabulated quadrupole moment Q (Stone, IAEA, INDC(NDS)-0833, 2021). A site's number counts its element's sites in the structure's order.", "Spin–orbit coupling is left out, which can move the gradients at and beside Pa. In our tests it moved some heavy elements' by next to nothing, and Bi's in Bi₂Se₃ by over half.", "The gradients are those of the magnetic state, whose order, uneven filling of the orbitals or slight distortion can give a site a gradient or an asymmetry that the structure's symmetry forbids. Where it makes a site's atoms differ, the largest is given. An NQR line leaves out the hyperfine field of that order, which would split it.", "The remaining notes are on the crystal's structure and ground state.", "Few compounds of Pa have been made, so a missing competing phase is likelier than usual.", "A partly filled 5f shell has several states in r²SCAN, and a calculation can end in one that is up to 0.1 eV per atom above the lowest, with another gap and another ranking of the magnetic orders. An order of the 5f electrons can distort a crystal far more here than it really does: in our tests it strained a cubic one by 3.5%.", "r²SCAN+rVV10 can give a metal moments that are too large, or that the real one lacks, and can choose the wrong order."], "caution": "Some of these results are doubtful; see the notes after them.", "values": {"sites": {"Cs": {"Vzz_1e21_V_per_m2": -11.0, "asymmetry": 0.13, "isotope": "133Cs", "quadrupole_coupling_size_MHz": 0.912, "highest_NQR_line_MHz": 0.195}, "Rb1": {"Vzz_1e21_V_per_m2": -4.15, "asymmetry": 0.31, "Vzz_axis": "towards a neighbouring S", "isotope": "87Rb", "quadrupole_coupling_size_MHz": 13.4, "highest_NQR_line_MHz": 6.8}, "Rb2": {"Vzz_1e21_V_per_m2": -7.1, "asymmetry": 0.17, "Vzz_axis": "at 38° to its shortest bond (to S)", "isotope": "87Rb", "quadrupole_coupling_size_MHz": 22.9, "highest_NQR_line_MHz": 11.5}, "Pa1": {"Vzz_1e21_V_per_m2": null}, "Pa2": {"Vzz_1e21_V_per_m2": null}, "S1": {"Vzz_1e21_V_per_m2": -1.49, "asymmetry": 0.33, "isotope": "33S", "quadrupole_coupling_size_MHz": 2.49, "highest_NQR_line_MHz": 1.27}, "S2": {"Vzz_1e21_V_per_m2": -0.32, "asymmetry": 0.86, "isotope": "33S", "quadrupole_coupling_size_MHz": 0.539, "highest_NQR_line_MHz": 0.301}, "S3": {"Vzz_1e21_V_per_m2": -0.94, "asymmetry": 0.26, "isotope": "33S", "quadrupole_coupling_size_MHz": 1.57, "highest_NQR_line_MHz": 0.795}, "S4": {"Vzz_1e21_V_per_m2": -1.39, "asymmetry": 0.3, "isotope": "33S", "quadrupole_coupling_size_MHz": 2.34, "highest_NQR_line_MHz": 1.19}, "S5": {"Vzz_1e21_V_per_m2": -1.76, "asymmetry": 0.54, "isotope": "33S", "quadrupole_coupling_size_MHz": 2.96, "highest_NQR_line_MHz": 1.55}, "S6": {"Vzz_1e21_V_per_m2": -1.66, "asymmetry": 0.44, "isotope": "33S", "quadrupole_coupling_size_MHz": 2.79, "highest_NQR_line_MHz": 1.44}}}, "structure": {"cell": {"a": 14.578, "b": 8.12, "c": 9.018, "beta": 118.08}, "sites": [["Cs", "2a", 0, 0, 0], ["Rb", "2a", 0.2523, 0, 0.816], ["Rb", "2a", 0.6265, 0, 0.9146], ["Pa", "2a", 0.6263, 0, 0.4146], ["Pa", "4b", 0.3767, 0.2497, 0.4142], ["S", "2a", 0.374, 0, 0.6049], ["S", "2a", 0.4082, 0, 0.2307], ["S", "2a", 0.8425, 0, 0.5905], ["S", "2a", 0.8789, 0, 0.2254], ["S", "4b", 0.0835, 0.2656, 0.5878], ["S", "4b", 0.171, 0.268, 0.244]], "relaxed_in": "r²SCAN+rVV10", "starting_structure": "a calculated one from the Alexandria database"}, "ground_state": {"method": "r²SCAN+rVV10", "program": "dft", "energy_above_hull_meV_per_atom": 106, "magnetic_order": "ferrimagnetic", "kind_of_order_is_decided_in_this_method": false}, "notes_on_the_results": {"notes": ["In 10²¹ V/m², Vzz comes out as +31.9 (asymmetry 0.10) at Pa1 and +26.0 (asymmetry 0.78) at Pa2. That isn't given as a value, since the f shell may be partly filled, and this calculation can't be relied on for which of its orbitals are filled.", "At Cs, S1, S2, S3, S4, S5 and S6, a coarser mesh of k-points may change the gradient by up to a quarter, or by 0.04 × 10²¹ V/m² where it is small.", "Where the asymmetry is near 1, Vzz's sign and axis say little.", "The remaining notes are on the crystal's structure and ground state.", "The crystal's relaxation began in space group R3m with 14 atoms in the primitive cell, and didn't keep that symmetry.", "The ground state's moments on protactinium are the spins alone, without the orbital moments that spin–orbit coupling brings. The real moments on protactinium, and their order, may be quite different, or they may vanish.", "The magnetic order is undecided, since the lowest states are too close to rank with confidence.", "The ground state's Fermi level lies about 0.3 eV above a gap of about 1.5 eV, with 2 electrons between them for every 14 atoms. r²SCAN puts the filled 5f levels of protactinium too high and the empty ones too low, which can close a gap, and then makes its magnetic order unreliable."]}, "run_times": {"this_property": ["r²SCAN+rVV10 single point with electric field gradients, 2 runs (28 atoms, spin-polarised): 6.5 min (64 k-points) and 7.0 min (120 k-points) on 16 vCPUs (AMD EPYC)."]}}